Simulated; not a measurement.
{"formula": "SrS2", "space_group": "I4/mcm", "property": "point defect", "of": {"defect": "N on S's site"}, "method": {"name": "r²SCAN supercell at one k-point, searched from several starting structures in PBEsol, corrected for its size, and set against HSE06's band edges", "program": "VASP 6.6.1, with our DFT code for the band edges and the permittivity, and pydefect 0.10.1 for the correction", "known_error": "Twenty-four acceptors' levels were 0.26 eV from measured ones on average, and mostly too deep; formation energies were 0.5 eV off for Schottky and Frenkel pairs, nearly all in halides, and a like calculation of neutral oxygen vacancies was 0.8 eV off."}, "notes": ["Charges from +1 to −1 were calculated, in a supercell of 48 atoms whose images lie 11.6 Å apart. There, at one mean-value k-point, away from Γ, VASP relaxed eleven defect structures with PBEsol, and then, with r²SCAN, the best at each charge that the defect held. A relaxation stops, often at its first step in the second functional, once it is predicted to gain under 4 meV more in the first or 8 meV in the second, and that gain is counted. One that runs out of steps may have up to 50 meV left. The size correction (after Kumagai and Oba) uses a static permittivity of 9.2 to 9.5 by axis.", "N₂ is taken as no richer than at 1000 K and 1 bar, and all else is at 0 K.", "Each charge's spin was chosen at a k-point that splits degenerate levels, and in PBEsol unless another came close there, so a higher one may be the true one. Only the nearest neighbours are listed, so longer bonds may be left out.", "The remaining notes are on the crystal's structure and ground state.", "The measured crystal that matches it was made under high pressure, and may be only metastable at normal pressure.", "The gap in r²SCAN is typically 20 to 30% too narrow, by our tests."], "caution": "Some of these results are doubtful; see the notes after them.", "values": {"host_band_gap_eV": 2.35, "stable_charges": [1, 0, -1], "transition_levels": [{"charges": "+1/0", "above_valence_band_eV": 0.44, "below_conduction_band_eV": 1.91}, {"charges": "0/-1", "above_valence_band_eV": 1.05, "below_conduction_band_eV": 1.3}], "formation_energy_with_fermi_level_at_valence_band_top_eV": {"+1": 3.64, "0": 4.08, "-1": 5.13}, "formation_energy_with_fermi_level_in_mid_gap_eV": 3.95, "growth_for_these_energies": {"favours_the_defect": "most", "chemical_potentials_from_elements_at_0_K_eV": {"N": -1.03, "S": 0.0}, "in_equilibrium_with": ["the phases into which the crystal would decompose, in its place", "N₂ gas at 1000 K and 1 bar", "elemental S"]}, "unpaired_electrons": {"+1": 2, "0": 1, "-1": 0}, "capture_of_a_carrier": {"charge_before": 0, "captures": "electron", "zero_phonon_line_eV": 1.3, "relaxation_energy_eV": 0.63, "mean_phonon_energy_meV": 45, "huang_rhys_factor": 13.8, "classical_barrier_to_nonradiative_capture_eV": 0.18, "emission_peak_if_radiative_eV": 0.67, "emission_width_at_300_K_eV": 0.47}}, "structure": {"cell": {"a": 6.128, "c": 7.683}, "sites": [["Sr", "4a", 0, 0, 0.25], ["S", "8h", 0.1218, 0.6218, 0]], "relaxed_in": "r²SCAN", "starting_structure": "a measured one from the Crystallography Open Database"}, "ground_state": {"method": "r²SCAN", "program": "our DFT code", "energy_above_hull_meV_per_atom": 22, "magnetic_order": "none"}, "notes_on_the_results": {"notes": ["Aligned by the mean electrostatic potential, HSE06's valence-band top lies 0.40 eV below r²SCAN's, and its conduction-band bottom 0.27 eV above r²SCAN's, whose gap is 1.68 eV with the supercell's settings. Unless it is said below, a deep level stays put while those edges move, so its depth changes by that edge's shift.", "At a charge of −1, it has 1 S at 1.77 Å, where S had 1 S at 2.11 Å, and lies 0.3 Å off the site. At a charge of 0, with one unpaired electron and 65% of the atoms' spin on one N, it has 1 S at 1.67 Å, where S had 1 S at 2.11 Å. At a charge of +1, with two unpaired electrons and 88% of the atoms' spin on one N and one S, it has 1 S at 1.58 Å, where S had 1 S at 2.11 Å.", "These energies put the crystal 22 meV per atom above its competing phases of other formulas, which is within the functional's error, so it is taken as level with them, which narrows the chemical potentials' range or fixes them.", "At a charge of 0 the defect can capture an electron from the conduction-band bottom, which frees 1.30 eV. The atoms then move, by 3.2 amu^½ Å in mass-weighted distance, and give 0.63 eV to phonons, so the emission peaks at 0.67 eV. Of that relaxation, 0.23 eV is the correction for the cell's size, mostly for the ions' polarisation beyond it. The motion and its forces are only those within the cell. By the forces that set off that motion, the phonons' mean energy is 45 meV, and so the Huang–Rhys factor is 14. That makes the band 0.40 eV wide at half its height in the cold, and 0.47 eV at 300 K. The two states' parabolas cross 0.18 eV up, which is the classical barrier to capture without light. Any error in HSE06's gap passes into these energies. Stiff modes rule the phonons' mean energy, so the Huang–Rhys factor is a lower bound. The electron is taken from its band's edge, though by this method it first traps itself in this crystal, by 0.83 eV, which would lower the zero-phonon line by as much. In our tests in GaN, this method's emission peaks were 0.15 to 0.9 eV too low.", "The remaining notes are on the crystal's structure and ground state.", "Only estimates put some other structures of this formula higher, so one may still be lower. They rest partly on a stored DFT result in ABINIT's r²SCAN, shifted by a fit to the scale of our DFT code's r²SCAN, and partly on a structure that a learned potential relaxed, and DFT didn't."]}, "run_times": {"this_property": ["Our DFT code, r²SCAN single point (6 atoms, 75 k-points): 6 s on 4 vCPUs (Intel Xeon Platinum 8259CL).", "Our DFT code, HSE06 single point with band energies (6 atoms, 75 k-points, bands at 4 k-points): 20 s on 16 vCPUs (Intel Xeon).", "Our DFT code, r²SCAN single point with band energies (6 atoms, 5×5×5 k-mesh, bands at 4 k-points): 7 s on 4 vCPUs (Intel Xeon).", "Our DFT code, r²SCAN DFPT Γ-point phonons, permittivity and Born charges with their ground state (6 atoms, 5×5×5 k-mesh, further k-points of its own for the field's response): 10 s on 16 vCPUs (AMD EPYC).", "pydefect, finite-size charge corrections, 12 runs: 2 to 4 s each on 4 vCPUs (AMD EPYC), summing to 29 s.", "Its runs, timed or not, include those on the perfect crystal, and any on an element, but not those behind its hull of competing phases."]}}